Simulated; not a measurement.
{"formula": "Ca3NCl3", "space_group": "P2_1/m", "property": "band gap", "method": {"name": "HSE06, without phonons or spin–orbit coupling, but for the values that name the coupling", "program": "dft", "known_error": "In our tests on 150 semiconductors to which it gave 1 to 4 eV, HSE06 missed the measured gap by 0.3 eV on average, and was up to about 1 eV too narrow in ionic ones."}, "values": {"band_gap_eV": 3.76, "gap_type": "direct", "valence_top_at": "Γ", "conduction_bottom_at": "Γ", "least_direct_gap_eV": 3.76, "band_gap_with_spin_orbit_eV": 3.76}, "structure": {"cell": {"a": 7.759, "b": 3.774, "c": 10.71, "beta": 93.7}, "sites": [["Ca", "2e", 0.0866, 0.25, 0.3935], ["Ca", "2e", 0.1353, 0.25, 0.8535], ["Ca", "2e", 0.6659, 0.25, 0.3698], ["N", "2e", 0.1272, 0.25, 0.6261], ["Cl", "2e", 0.1164, 0.25, 0.1274], ["Cl", "2e", 0.6201, 0.25, 0.1197], ["Cl", "2e", 0.6252, 0.25, 0.6243]], "relaxed_in": "r²SCAN", "starting_structure": "a calculated one from the Alexandria database"}, "ground_state": {"method": "r²SCAN", "program": "dft", "energy_above_hull_meV_per_atom": 20, "band_gap_eV": 2.98, "magnetic_order": "none"}, "notes_on_the_results": {"notes": ["Spin–orbit coupling doesn't change the gap in r²SCAN on this structure, and so is taken not to change HSE06's."]}, "run_times": {"this_property": ["HSE06 single point with band energies (14 atoms, 30 k-points, bands at 9 k-points): 31 s on 16 vCPUs (Intel Xeon).", "r²SCAN+SOC single point with band energies (14 atoms, 30 k-points, with a search for the band edges over many further k-points): 9 s on 16 vCPUs (AMD EPYC).", "Together these used 11 vCPU-minutes.", "Of these, the runs added for a study of the band edges with spin–orbit coupling (methods run: r²SCAN+SOC) used 2.4 vCPU-minutes.", "A calculation may also rest on runs that weren't added for it."]}}